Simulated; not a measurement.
{"formula": "SrGe2", "space_group": "P-3m1", "property": "relaxed structure and ground state", "method": {"name": "BLYP", "program": "dft", "in_general": "The crystal is relaxed with density functional theory in a plane-wave PAW code, using BLYP, a GGA functional, with spin. DFT starts from a learned potential's guess (PET-MAD or PET-OMat) where that lies near the starting structure, and from the starting structure too where the guess goes far. A few collinear magnetic orders are tried wherever a moment survives, and the relaxation keeps the starting symmetry unless such an order lowers it. All this is at 0 K, for perfectly ordered crystals, without zero-point energy, spin–orbit coupling, a Hubbard U or long-range dispersion forces."}, "structure": {"cell": {"a": 4.25, "c": 5.29}, "sites": [["Sr", "1a", 0, 0, 0], ["Ge", "2d", "1/3", "2/3", 0.4009]], "relaxed_in": "BLYP", "starting_structure": "a measured one from the Crystallography Open Database", "before_relaxation": {"space_group": "P-3m1", "cell": {"a": 4.104, "c": 5.165}, "sites": [["Sr", "1a", 0, 0, 0], ["Ge", "2d", "1/3", "2/3", 0.406]]}}, "values": {"volume_Å3_per_atom": 27.59, "density_g_per_cm3": 4.67, "formation_energy_eV_per_atom": -0.505, "band_gap_eV": 0.0, "magnetic_order": "none"}, "measured": ["Measured at an unlisted temperature: a = 4.104 Å and c = 5.165 Å (Zeitschrift für Naturforschung B 34, 524, 1979; COD 7221212). That crystal was made under high pressure. The relaxed volume is 9.8% larger. In the measured cell, the relaxed fractional coordinates put every atom within 0.03 Å of its measured place."], "notes_on_the_results": {"notes": ["Relaxed SrGe₂: space group P-3m1, 3 atoms in the primitive cell, 27.59 Å³ per atom, 4.67 g/cm³", "Neighbours: Sr has 6 Ge at 3.24 Å [octahedron, angles 82 to 98°]. Ge has 3 Ge at 2.67 Å and 3 Sr at 3.24 Å.", "Formation energy: −0.505 eV per atom, from fcc Sr (space group Fm-3m) and Ge (space group Fd-3m).", "Magnetism: no moments survive from a start with parallel spins.", "Band gap (BLYP): none, as the valence and conduction bands overlap, by at least 0.17 eV. The density of states at the Fermi level, averaged over about 0.1 eV, is 0.07 per eV per atom."]}, "run_times": {"this_calculation": ["BLYP single point, 3 runs (3 atoms): from 5 s (144 k-points, spin-polarised) to 6 s (525 k-points, spin-polarised, light settings) on 4 vCPUs, summing to 16 s.", "BLYP relaxation, 2 runs (3 atoms): 6 s (288 k-points, 6 steps) and 8 s (525 k-points, 4 steps) on 4 vCPUs (Intel Xeon).", "BLYP relaxation (3 atoms, 3,159 k-points, 5 steps): 4 s on 16 vCPUs (AMD EPYC).", "BLYP single point with band energies, 4 runs (3 atoms, 486 k-points): from 6 s (bands at 26 k-points) to 17 s (bands at 888 k-points) on 4 vCPUs, summing to 39 s.", "Together these used 5.7 vCPU-minutes."]}}